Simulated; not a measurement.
{"material": "amorphous SiO₂/largely crystalline HfO₂ with an oxide layer of 75% Ag and 25% Sr", "family": "dipole layers between amorphous silica and largely crystalline hafnia", "design": {"dopant": "Ag", "codopant": "Sr", "share": 25}, "added_cations_1e14_per_cm2": {"Ag": 5.44, "Sr": 1.81}, "method": "Learned potentials made this structure. NEP89 quenched the two films, and PET-MAD relaxed them, and then, with every mass set to 25 u, melted the middle of the stack at 5000 K, held it at 3200 K for 4.5 ps, cooled it to 1400 K in 9 ps and then to 100 K, and relaxed it. r²SCAN at 500 eV (PAW, Γ point, dipole correction) then relaxed it for up to 12 steps, towards 0.12 eV/Å. Atoms tagged 0 stayed where the potentials put them, and those tagged 2 moved as one body. The undoped stacks' and crystalline oxides' values were calculated beforehand in the DFT code, with the same PAW files. A threshold shift is the vacuum step of a blank, which is the same stack with a layer of HfO₂, less this stack's.", "check_against_measurements": "This method missed its check: for six elements, differences between mean shifts were 0.32 V off, where 0.25 was allowed and predicting no change gives 0.44. That supports a large change's direction, and not its size. The other quantities are unchecked. No measured shift was compared for Ag. Measured with Sr alone, in other stacks: the most negative of five caps of unknown dose (Kirsch et al., Applied Physics Letters, 2008), whose shifts were 0.25 to 0.6 V in size (Sivasubramani et al., VLSI Symposium 2007).", "limits": "There is no silicon channel, gate metal or fixed charge, and the layer was put at the interface by hand. The potentials have no explicit long-range electrostatics. PET-MAD's energies favour large dipoles more than r²SCAN's do, so it probably exaggerates differences between layers. The slab's free faces can set its gap. The melt's height is fixed by an assumed volume for each oxide, which the added thickness mostly repeats.", "note": "This is one small glass. Its step scatters from glass to glass by 0.6 to 1.2 V, depending on the layer, so only the mean of many is a prediction. A state's shares are as the DFT code divides it among the atoms, and another division would give other shares.", "zero_of_the_shifts": "The blank only adds HfO₂ to HfO₂, which should shift nothing, yet its vacuum step lies 0.26 ± 0.05 V from that of the stack with no layer, for an unknown cause. So the zero of these shifts is unsure by about that much, and those from the blank were mostly more negative than the measured ones.", "threshold_shift_of_all_cells_V": {"mean": -1.051, "standard_error": 0.075, "cells": 123, "mean_from_the_stack_with_no_layer": -0.787}, "r2SCAN": {"vacuum_step_hafnia_less_silica_eV": -0.844, "slab_gap_eV": 2.424, "highest_filled_state_shares": {"O": 0.34, "Si": 0.01, "Hf": 0.02, "Sr": 0.0, "Ag": 0.63}, "lowest_empty_state_shares": {"O": 0.36, "Si": 0.03, "Hf": 0.02, "Sr": 0.02, "Ag": 0.56}, "threshold_shift_V": -0.122, "largest_force_left_eV_per_angstrom": 0.074, "dopants": {"Ag": {"effective_coordination_number": 2.79, "oxygen_bond_angstrom": 2.23, "share_of_its_oxygens_on_Si": 0.67, "share_of_its_oxygens_on_Hf": 0.4}, "Sr": {"effective_coordination_number": 4.59, "oxygen_bond_angstrom": 2.513, "share_of_its_oxygens_on_Si": 0.8, "share_of_its_oxygens_on_Hf": 0.3}}, "Si_O_Si_bridges": 41, "oxygens_on_one_Si": 14, "O_O_bonds": 0}, "HSE06_on_that_structure": {"vacuum_step_hafnia_less_silica_eV": -0.956, "slab_gap_eV": 3.508}, "structure_from_the_learned_potentials": {"cell_angstrom": [10.5, 10.5, 29.0], "elements": "O Si Si Si O O O Si O O O O O O O Si O O Si Si O O Si O O Si O O Si O Si O Si O Si O O O Si O O O O O Si Si O O O Si O O O O Si O O Si O O O O O Si O Si O Si Si Si O O O O Hf O O O Hf Hf O Hf O Hf Hf O O Hf O O O O Hf O O O O Hf Hf O O O Hf O O Hf O O O O Hf O Hf Hf O O Hf Hf Hf O O O O O O O O O Hf O O Hf Hf Hf Hf O O O O Hf O O O O Sr O Ag Ag O Ag Ag O Ag Sr Ag O O", "tags": "0001010110010101001110110111000101111000000100001001010101111010110001011212121111122222121211121222222211212221121212112122121111212212112221111111111111111", "positions_angstrom": [[7.743, 0.365, 5.759], [9.655, 6.299, 8.378], [7.18, 1.645, 6.634], [8.818, 6.695, 11.412], [1.966, 5.513, 5.961], [3.033, 4.016, 10.002], [10.245, 7.582, 7.593], [2.305, 9.515, 10.518], [2.802, 0.589, 10.808], [6.762, 8.245, 5.565], [7.498, 1.3, 8.212], [0.733, 9.981, 10.876], [8.402, 5.485, 7.728], [6.64, 9.38, 12.907], [0.429, 5.288, 8.3], [8.219, 1.836, 12.859], [3.124, 0.401, 6.986], [3.268, 7.054, 7.724], [0.235, 7.134, 13.687], [4.02, 5.021, 10.855], [7.615, 5.672, 11.816], [9.973, 4.476, 6.008], [6.798, 4.309, 12.264], [7.093, 10.034, 10.306], [5.882, 6.712, 7.552], [2.464, 4.904, 17.621], [8.488, 8.248, 11.557], [8.638, 0.427, 12.131], [1.796, 0.036, 7.856], [5.55, 1.588, 6.435], [4.544, 6.226, 8.31], [3.02, 5.739, 11.943], [3.195, 3.532, 8.402], [9.26, 6.531, 9.889], [3.056, 2.692, 15.519], [7.673, 2.99, 11.821], [7.749, 3.906, 16.457], [1.057, 1.199, 8.75], [6.973, 10.341, 8.761], [4.412, 6.795, 5.426], [4.245, 4.676, 7.928], [9.366, 8.758, 5.574], [4.045, 2.17, 8.511], [5.311, 4.321, 11.56], [7.913, 9.271, 6.154], [8.308, 4.665, 6.33], [7.144, 5.593, 5.527], [2.264, 9.379, 8.901], [2.991, 9.38, 17.895], [2.872, 6.86, 6.146], [5.365, 10.351, 8.403], [4.618, 6.234, 9.923], [7.734, 9.245, 7.803], [3.06, 8.352, 11.308], [6.051, 6.814, 5.94], [0.586, 2.241, 11.268], [7.751, 3.126, 6.304], [7.701, 9.627, 11.749], [3.353, 6.254, 17.577], [1.78, 7.637, 13.402], [5.854, 4.256, 19.933], [1.903, 3.441, 7.39], [10.129, 6.374, 12.329], [0.908, 4.65, 6.867], [0.42, 5.933, 14.723], [3.149, 7.276, 12.578], [0.64, 10.018, 6.885], [0.274, 8.526, 6.394], [4.538, 0.976, 7.553], [1.179, 1.09, 10.42], [1.712, 7.989, 5.756], [9.445, 2.396, 13.751], [6.736, 8.137, 15.867], [2.071, 5.902, 21.753], [7.05, 0.487, 18.256], [10.044, 2.407, 21.547], [6.685, 4.234, 13.882], [2.072, 9.403, 21.756], [4.669, 2.511, 19.468], [4.474, 6.108, 19.397], [5.882, 0.704, 19.919], [10.166, 5.756, 19.336], [3.38, 4.098, 18.835], [3.538, 9.401, 23.153], [6.202, 0.658, 22.052], [7.317, 2.41, 21.754], [4.789, 5.908, 21.569], [6.202, 7.656, 22.052], [8.819, 3.984, 19.318], [4.832, 0.655, 23.526], [5.877, 5.917, 17.821], [7.648, 4.158, 23.57], [9.933, 9.523, 19.392], [0.929, 5.383, 17.863], [3.407, 0.95, 19.37], [7.314, 9.408, 21.757], [8.211, 9.157, 18.43], [3.537, 2.401, 23.154], [8.794, 2.407, 23.134], [10.087, 7.657, 23.501], [7.646, 0.66, 23.569], [10.043, 5.906, 21.546], [3.536, 5.902, 23.151], [4.789, 9.407, 21.57], [0.222, 7.674, 19.801], [1.937, 0.578, 17.978], [2.389, 7.651, 23.57], [0.763, 0.616, 19.898], [2.39, 4.152, 23.569], [4.833, 7.653, 23.527], [0.958, 0.652, 22.034], [8.426, 6.283, 18.306], [6.358, 9.862, 14.81], [0.958, 4.152, 22.032], [9.875, 8.461, 14.002], [2.389, 0.651, 23.574], [7.185, 4.441, 18.298], [8.794, 5.906, 23.134], [10.14, 2.447, 19.43], [0.752, 4.1, 20.017], [10.088, 4.153, 23.502], [5.978, 7.606, 19.789], [10.085, 0.656, 23.502], [4.833, 4.155, 23.528], [2.83, 1.395, 16.447], [4.79, 2.408, 21.571], [6.136, 2.51, 18.027], [5.693, 9.437, 17.948], [4.289, 9.394, 19.425], [3.424, 7.664, 19.9], [2.072, 2.4, 21.756], [6.929, 7.696, 17.864], [0.957, 7.653, 22.032], [8.793, 9.406, 23.134], [6.558, 2.708, 15.38], [7.316, 5.907, 21.755], [2.487, 4.027, 16.269], [4.501, 10.022, 14.835], [7.648, 7.656, 23.568], [6.202, 4.157, 22.052], [10.043, 9.406, 21.547], [2.337, 2.524, 14.09], [0.344, 9.814, 17.672], [8.726, 0.967, 19.247], [3.355, 8.067, 15.837], [0.509, 2.149, 17.698], [0.349, 0.134, 13.279], [3.339, 0.624, 13.266], [6.944, 1.432, 13.822], [10.238, 2.133, 15.724], [9.36, 5.017, 15.698], [7.067, 0.79, 16.231], [6.293, 6.43, 14.42], [0.847, 3.941, 12.866], [10.297, 9.22, 15.828], [4.667, 2.897, 15.408], [4.333, 7.359, 13.608]]}, "structure_after_r2SCAN": {"cell_angstrom": [10.5, 10.5, 29.0], "elements": "O Si Si Si O O O Si O O O O O O O Si O O Si Si O O Si O O Si O O Si O Si O Si O Si O O O Si O O O O O Si Si O O O Si O O O O Si O O Si O O O O O Si O Si O Si Si Si O O O O Hf O O O Hf Hf O Hf O Hf Hf O O Hf O O O O Hf O O O O Hf Hf O O O Hf O O Hf O O O O Hf O Hf Hf O O Hf Hf Hf O O O O O O O O O Hf O O Hf Hf Hf Hf O O O O Hf O O O O Sr O Ag Ag O Ag Ag O Ag Sr Ag O O", "tags": "0001010110010101001110110111000101111000000100001001010101111010110001011212121111122222121211121222222211212221121212112122121111212212112221111111111111111", "positions_angstrom": [[7.743, 0.365, 5.759], [9.655, 6.299, 8.378], [7.18, 1.645, 6.634], [8.67, 6.814, 11.348], [1.966, 5.513, 5.961], [2.945, 4.059, 9.969], [10.245, 7.582, 7.593], [2.222, 9.546, 10.521], [2.702, 0.628, 10.815], [6.762, 8.245, 5.565], [7.498, 1.3, 8.212], [0.638, 9.997, 10.829], [8.402, 5.485, 7.728], [6.41, 9.55, 12.911], [0.429, 5.288, 8.3], [7.98, 1.986, 12.833], [3.124, 0.401, 6.986], [3.268, 7.054, 7.724], [0.018, 7.246, 13.678], [3.882, 5.099, 10.836], [7.456, 5.774, 11.647], [9.973, 4.476, 6.008], [6.647, 4.445, 12.16], [7.027, 10.102, 10.31], [5.882, 6.712, 7.552], [1.821, 5.349, 17.525], [8.285, 8.334, 11.594], [8.432, 0.542, 12.195], [1.796, 0.036, 7.856], [5.55, 1.588, 6.435], [4.544, 6.226, 8.31], [2.89, 5.819, 11.921], [3.195, 3.532, 8.402], [9.217, 6.65, 9.855], [2.64, 3.15, 15.494], [7.5, 3.111, 11.74], [7.158, 4.324, 16.424], [1.057, 1.199, 8.75], [6.973, 10.341, 8.761], [4.412, 6.795, 5.426], [4.245, 4.676, 7.928], [9.366, 8.758, 5.574], [4.045, 2.17, 8.511], [5.153, 4.366, 11.518], [7.913, 9.271, 6.154], [8.308, 4.665, 6.33], [7.144, 5.593, 5.527], [2.264, 9.379, 8.901], [2.342, 9.861, 17.781], [2.872, 6.86, 6.146], [5.365, 10.351, 8.403], [4.542, 6.286, 9.917], [7.734, 9.245, 7.803], [2.939, 8.4, 11.353], [6.051, 6.814, 5.94], [0.457, 2.242, 11.249], [7.751, 3.126, 6.304], [7.524, 9.728, 11.795], [2.678, 6.719, 17.529], [1.59, 7.646, 13.412], [5.153, 4.737, 19.856], [1.903, 3.441, 7.39], [9.954, 6.5, 12.291], [0.908, 4.65, 6.867], [0.039, 6.042, 14.715], [2.987, 7.333, 12.62], [0.64, 10.018, 6.885], [0.274, 8.526, 6.394], [4.538, 0.976, 7.553], [1.086, 1.102, 10.411], [1.712, 7.989, 5.756], [9.229, 2.567, 13.661], [6.262, 8.555, 15.842], [1.334, 6.405, 21.681], [6.378, 0.943, 18.22], [9.307, 2.91, 21.474], [6.52, 4.468, 13.774], [1.334, 9.905, 21.684], [3.982, 2.979, 19.39], [3.789, 6.588, 19.331], [5.186, 1.171, 19.852], [9.513, 6.24, 19.243], [2.693, 4.546, 18.762], [2.8, 9.904, 23.081], [5.464, 1.161, 21.98], [6.58, 2.912, 21.682], [4.052, 6.41, 21.497], [5.464, 8.159, 21.98], [8.149, 4.47, 19.237], [4.095, 1.158, 23.454], [5.217, 6.401, 17.757], [6.91, 4.661, 23.498], [9.285, 10.02, 19.314], [0.269, 5.805, 17.751], [2.721, 1.4, 19.358], [6.577, 9.911, 21.685], [7.532, 9.629, 18.467], [2.8, 2.904, 23.082], [8.057, 2.909, 23.062], [9.349, 8.159, 23.429], [6.909, 1.162, 23.497], [9.305, 6.408, 21.474], [2.799, 6.404, 23.079], [4.052, 9.91, 21.498], [-0.452, 8.162, 19.717], [1.321, 1.063, 17.915], [1.652, 8.154, 23.498], [0.086, 1.114, 19.823], [1.652, 4.654, 23.497], [4.095, 8.156, 23.455], [0.22, 1.154, 21.962], [7.776, 6.745, 18.229], [5.949, 10.231, 14.726], [0.22, 4.654, 21.96], [9.729, 8.62, 13.959], [1.652, 1.154, 23.502], [6.506, 4.898, 18.232], [8.057, 6.408, 23.062], [9.479, 2.939, 19.354], [0.07, 4.6, 19.945], [9.35, 4.656, 23.43], [5.282, 8.088, 19.736], [9.347, 1.159, 23.43], [4.095, 4.658, 23.456], [2.428, 1.933, 16.528], [4.053, 2.911, 21.499], [5.493, 2.96, 17.991], [5.03, 9.875, 17.86], [3.618, 9.864, 19.346], [2.739, 8.152, 19.808], [1.335, 2.903, 21.684], [6.307, 8.154, 17.846], [0.219, 8.155, 21.96], [8.056, 9.909, 23.062], [6.129, 3.057, 15.292], [6.579, 6.41, 21.683], [2.012, 4.502, 16.164], [4.093, 10.374, 14.666], [6.91, 8.159, 23.496], [5.464, 4.66, 21.98], [9.305, 9.909, 21.474], [1.95, 2.862, 14.074], [-0.33, 10.337, 17.575], [8.07, 1.475, 19.132], [3.006, 8.465, 15.79], [-0.062, 2.668, 17.649], [0.151, 0.318, 13.264], [2.943, 1.033, 13.177], [6.672, 1.684, 13.783], [9.798, 2.523, 15.673], [8.865, 5.328, 15.668], [6.496, 1.188, 16.197], [6.159, 6.668, 14.471], [0.511, 4.107, 12.714], [9.931, 9.495, 15.763], [4.249, 3.37, 15.297], [4.133, 7.466, 13.683]]}, "run_times": ["melt and quench of 2 cells with the learned potential PET-MAD, 64 runs (157 atoms): 2,708 to 5,599 s each on 4 vCPUs (AMD EPYC, Intel Xeon).", "r²SCAN relaxation, 125 runs (157 atoms): 108 to 845 s each on 16 vCPUs (AMD EPYC, Intel Xeon).", "HSE06 single point, 4 runs (157 atoms): 424 to 968 s each on 16 vCPUs (AMD EPYC, Intel Xeon)."]}